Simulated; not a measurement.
{"step": "Hf(HCl)NCl2* → HfNCl2* + HCl*", "face": "HfN(100)", "about": "Part of a network of reactions for the thermal atomic layer deposition of HfN on itself. The slab was cut from the crystal at rev-vdW-DF2's lattice (a = 4.529 Å), and is 6.9 Å thick, with its lowest 50% of atoms held and Hf and N outermost. In rev-vdW-DF2 it had the lowest surface energy of 6 endings with the film's own formula, of 6 low-index faces that aren't polar, each in its smallest cell. In rev-vdW-DF2's tests of this slab with Cl, CO and an adatom, a finer k-mesh than the energies' moved an energy of adsorption by up to 0.02 eV (1.1%), a wider cell (where the site was the same) by 0.01 eV (0.6%), and more held layers by 0.07 eV (3.0%), where the percentages are of those energies' mean size. Its low work function can bring the program's warning of density in the vacuum, but 7.5 Å more vacuum moved the energies of NH₃, NH₂ and Br by at most 0.001 eV (0.1% of their binding). Vibrations are taken on a rigid slab, so by the reduced mass the stretch of a bond to one of its N, other than H's, can be a quarter or more too low.", "method": "Plane-wave PAW DFT in our DFT code. rev-vdW-DF2 made the structures and vibrations, from starts that learned potentials proposed, and r²SCAN+rVV10, optB88-vdW and RPBE are single points on those structures. optB88-vdW is close kin to rev-vdW-DF2, so their agreement shows little, and RPBE has no dispersion, so it binds large fragments too weakly. A star marks what is adsorbed. Each fragment is alone in its cell on a clean face, where a film that grows is crowded and rough. Energies are electronic, with no zero-point energy unless they say so. The slab is Hf40N40, with its lowest 40 atoms held, in a cell of 1.03 nm² by 25 Å, with a dipole correction. Its k-mesh is 2×2 shifted for structures and 3×3 for energies, which are extrapolated from a Gaussian smearing of 0.2 eV. Each energy had a search for lower electronic states. rev-vdW-DF2's also tested for a magnet, and the other methods have spin only where it found one. Wavenumbers are with the slab held still, so by the reduced mass the stretch of a bond to one of its atoms is too low, by up to about half where that atom is much the lighter. Reactants and products are each at their lowest found, and apart, from runs that aren't among those timed here. Atoms count as bonded within 1.22 times the sum of their covalent radii plus 0.1 Å, and hollows of different stacking aren't told apart.", "search": "The learned potential PET-MAD began 18 scans and 40 guesses with the bonds half made, and refined the lowest, which it also tried at 24 other places. Another learned potential climbed from 32 copies of the lowest tops. DFT tried 2 of the lowest paths, and a lower one may exist. Moves between sites and conformers are taken to be faster than the step. One calculator jumped between all these structures, which is the likely cause of any warning on its trajectory's energy.", "known_errors": ["Against 15 barriers of small molecules on Ru, Rh, Ir and NiAl, derived from measurements (three are those of functionals that match molecular beams, one of them RPBE), the mean absolute error was 0.41 eV (46% of the mean size) in rev-vdW-DF2, 0.50 (55%) in r²SCAN+rVV10, 0.35 (39%) in optB88-vdW and 0.16 (18%) in RPBE. On average rev-vdW-DF2 put the 7 from the gas 0.56 eV (77%) too low, the 5 splittings on the surface 0.29 eV (31%) too low and the 3 recombinations 0.28 eV (22%) too high. In rev-vdW-DF2, 29 differences between them of over 0.2 eV (0.87 on average) were 58% off, and 86% had the right sign. So rev-vdW-DF2 missed our pass mark (0.2 eV and 25%, with differences under 50% off and 85% right in sign). RPBE met it. Trends between faces are barely tested. No measured case had a halogen, a precursor or a large ligand, or was on Mo or a silicide.", "In all 26 whole reactions that were checked against tabulated enthalpies (of metal halides, carbonyls and RuO₄), all four methods put the way from the gaseous precursor to the film too far uphill, by a mean 1.6 to 1.9 eV a molecule (47% to 57% of the mean size). Their spread doesn't show this error, and how it's shared among the steps is unknown.", "A random 162 steps were searched again on PET-MAD alone, about three times as hard and from another seed. In rev-vdW-DF2 its top was over 0.1 eV lower (about 14% of a typical barrier) in 24, and that much higher in 11. Only 10 of the lower ones were converged saddles that lead to the products, and those were at most 0.5 eV lower.", "As a test of the program alone, VASP made r²SCAN+rVV10 single points on the same structures for 1099 steps of smaller fragments without spin. Its barriers differed from our DFT code's by a mean 0.004 eV (0.6% of their mean size), and by at most 0.03."], "outcome": "The top is a saddle that was converged on DFT's forces, with a negative curvature along its mode. DFT relaxations from its two sides gave the structures before and after it. Those could stop at 0.05 eV/Å, so either may be a shelf and no true minimum.", "top_above_the_reactants_eV": {"rev-vdW-DF2": 0.06, "r²SCAN+rVV10": 0.1, "optB88-vdW": 0.05, "RPBE": 0.0, "range": "0.10 eV, of values near zero (0.05 eV without RPBE)"}, "rates": {"about": "By transition-state theory, at kT/h over the highest in free energy of the top and the two sides, with no tunnelling, diffusion or count of equivalent paths. Where two fragments meet, a constant is per site, and is to be multiplied by both coverages. The adsorbate's atoms vibrate harmonically on a rigid slab, with imaginary modes and those under 50 cm⁻¹ raised to that, which understates the entropy of what is loosely bound.", "°C": [200, 300, 400], "forward": {"rev-vdW-DF2_zero_point_change_to_the_top_eV": 0.0, "rev-vdW-DF2_prefactor_over_the_top_at_300_°C_per_s": "2.8e+12", "log10_rate_constant_per_s": {"rev-vdW-DF2": [11.7, 11.9, 12.0], "r²SCAN+rVV10": [11.4, 11.6, 11.7], "optB88-vdW": [11.9, 12.0, 12.1], "RPBE": [12.5, 12.5, 12.5], "range": [1.1, 0.9, 0.8], "range_without_RPBE": [0.5, 0.4, 0.4]}}}, "in_rev-vdW-DF2": {"apart": {"Hf(HCl)NCl2*": "Hf to 4 Hf and 1 N; Cl to 1 Hf (×3); N to 1 Hf", "HfNCl2*": "Hf to 4 Hf and 1 N; Cl to 1 Hf (×2); N to 1 Hf"}, "along_the_path": {"before": {"eV_against_the_top_on_the_structures_mesh": -0.07, "parting_Hf1–Cl2_Å": 3.16, "bonded": "Hf to 4 Hf and 1 N; Cl to 1 Hf (×3); N to 1 Hf"}, "top": {"eV_against_the_top_on_the_structures_mesh": 0.0, "parting_Hf1–Cl2_Å": 3.83, "bonded": "Hf to 4 Hf and 1 N; Cl to 1 Hf (×2); N to 1 Hf"}, "after": {"eV_against_the_top_on_the_structures_mesh": -0.18, "parting_Hf1–Cl2_Å": 5.0, "bonded": "Hf to 4 Hf and 1 N; Cl to 1 Hf (×3); N to 1 Hf"}}, "at_the_top": {"bonds_to_the_slab_Å": {"Hf1–N(s)": [2.12], "Hf1–Hf(s)": [2.99, 3.25, 3.27, 3.45], "Cl4–Hf(s)": [2.75], "Cl5–Hf(s)": [2.69], "N6–Hf(s)": [2.02]}, "own_bonds_Å": {"Cl2–H3": 1.33, "Hf1–Cl4": 2.54, "Hf1–Cl5": 2.49, "Hf1–N6": 1.86}, "bader_charge_e": -0.98, "bader_charges_e": {"Hf1": 1.88, "Cl2": -0.41, "H3": 0.34, "Cl4": -0.7, "Cl5": -0.72, "N6": -1.37}, "work_function_eV": {"clean": 2.87, "with_it": 3.44}, "d_band_centre_of_the_bonded_atoms_when_clean_eV": 1.44, "largest_move_of_a_slab_atom_Å": 0.31, "wavenumbers_cm-1": "46i 63 71 81 87 102 141 149 161 168 243 262 285 481 515 578 780 2297", "structure_Å": "Hf1 0.00 0.00 2.20; Cl2 3.74 -0.56 2.79; H3 3.08 0.60 2.79; Cl4 1.50 1.99 2.68; Cl5 -0.69 -2.35 2.63; N6 -1.65 0.85 2.14; Hf(s) -0.84 -2.18 -0.05; Hf(s) 1.25 2.00 -0.07; Hf(s) -1.94 0.98 0.15; Hf(s) 2.29 -1.13 -0.12; N(s) 0.19 -0.09 0.09"}}, "notes": ["HCl* has no energy, as it relaxed to Cl* + H*."], "doubts": ["Some of these results are doubtful; see the notes after them."], "notes_on_the_results": {"doubts": ["No minimum was found for HCl on this face, so the barrier leaves out the products. With HCl as a gas they lie 0.50 eV above the reactants in rev-vdW-DF2, and 0.43 eV above this top, so freeing it takes at least that much more."]}, "run_times": ["a search for a fragment's poses with the learned potential PET-MAD (86 atoms): 636 s on 16 vCPUs (AMD EPYC).", "a search for a step's saddles with the learned potential PET-MAD (86 atoms): 824 s on 16 vCPUs (Intel Xeon).", "rev-vdW-DF2 search for a saddle and its ends in our DFT code, with the learned potential PET-MAD choosing the steps (86 atoms): 981 s on 16 vCPUs (AMD EPYC).", "rev-vdW-DF2 relaxation of a slab in our DFT code (80 atoms): 41 s on 16 vCPUs (AMD EPYC).", "rev-vdW-DF2 single point on a slab in our DFT code, with a search for lower electronic states, 3 runs (80 to 86 atoms): 50 to 641 s each on 16 vCPUs (AMD EPYC, Intel Xeon).", "r²SCAN+rVV10 single point on a slab in our DFT code, with a search for lower electronic states, 2 runs (80 to 86 atoms): 185 to 397 s each on 16 vCPUs (AMD EPYC, Intel Xeon).", "optB88-vdW single point on a slab in our DFT code, with a search for lower electronic states, 2 runs (80 to 86 atoms): 68 to 116 s each on 16 vCPUs (AMD EPYC).", "RPBE single point on a slab in our DFT code, with a search for lower electronic states, 2 runs (80 to 86 atoms): 60 to 293 s each on 16 vCPUs (AMD EPYC, Intel Xeon).", "searches for saddles and their ends with a learned potential, and not DFT (86 atoms): 29 s on one shared H100.", "rev-vdW-DF2 force constants of an adsorbate by finite differences in our DFT code (86 atoms): 621 s on 16 vCPUs (AMD EPYC)."]}